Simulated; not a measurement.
{"formula": "BiTeO4", "space_group": "C2", "property": "point defect", "of": {"defect": "Bi vacancy", "site": ["Bi", "4c", 0.2251, 0.5085, 0.0986]}, "method": {"name": "r²SCAN supercell at one k-point, searched from several starting structures in PBEsol, corrected for its size, and set against HSE06's band edges", "program": "VASP 6.6.1, with our DFT code for the band edges and the permittivity, and pydefect 0.10.1 for the correction", "known_error": "This sort of defect wasn't checked systematically, but donors' levels deeper than 0.1 eV were 0.4 eV from measured ones on average, and anion vacancies' 0.6 eV; formation energies were 0.5 eV off for Schottky and Frenkel pairs, nearly all in halides, and a like calculation of neutral oxygen vacancies was 0.8 eV off."}, "notes": ["O₂ is taken as no richer than at 1000 K and 1 bar, and all else is at 0 K.", "The remaining notes are on the crystal's structure and ground state.", "With spin–orbit coupling a gap in r²SCAN is usually too narrow, so it needn't be nearer the real one than the gap without."], "caution": "Some of these results are doubtful; see the notes after them.", "values": {"host_band_gap_eV": 3.74, "stable_charges": [1, 0, -1], "further_charges_may_be_stable": true, "transition_levels": [{"charges": "+1/0", "above_valence_band_eV": 1.52, "below_conduction_band_eV": 2.22}, {"charges": "0/-1", "above_valence_band_eV": 1.55, "below_conduction_band_eV": 2.19}], "formation_energy_with_fermi_level_at_valence_band_top_eV": {"+3": 3.68, "+1": 3.53, "0": 5.05, "-1": 6.6}, "formation_energy_with_fermi_level_in_mid_gap_eV": 4.73, "growth_for_these_energies": {"favours_the_defect": "most", "chemical_potentials_from_elements_at_0_K_eV": {"Bi": -1.97}, "in_equilibrium_with": ["O₂ gas at 1000 K and 1 bar", "solid TeO₂ from our own calculations"]}, "opposite_growth": {"chemical_potentials_from_elements_at_0_K_eV": {"Bi": -1.68}, "in_equilibrium_with": ["solid Bi₆Te₂O₁₅", "solid Bi₂O(TeO₃)₂ from the Materials Project"], "adds_to_formation_energy_eV": 0.29}, "unpaired_electrons": {"+1": 0, "0": 1, "-1": 0}, "capture_of_a_carrier": {"charge_before": 0, "captures": "electron", "zero_phonon_line_eV": 2.19, "relaxation_energy_eV": 2.04, "mean_phonon_energy_meV": 27, "huang_rhys_factor": 75.3, "classical_barrier_to_nonradiative_capture_eV": 0.0, "emission_peak_if_radiative_eV": null, "emission_width_at_300_K_eV": null}}, "structure": {"cell": {"a": 12.788, "b": 5.608, "c": 10.306, "beta": 114.56}, "sites": [["Bi", "2a", 0, 0, 0], ["Bi", "2b", 0, 0.0673, 0.5], ["Bi", "4c", 0.2251, 0.5085, 0.0986], ["Te", "4c", -0.0006, 0.552, 0.2493], ["Te", "4c", 0.2328, 0.6301, 0.6354], ["O", "4c", 0.0685, 0.767, 0.4058], ["O", "4c", 0.0784, 0.331, 0.9065], ["O", "4c", 0.1003, 0.6675, 0.1662], ["O", "4c", 0.0989, 0.3019, 0.3584], ["O", "4c", 0.1033, 0.7924, 0.874], ["O", "4c", 0.111, 0.4527, 0.6699], ["O", "4c", 0.1833, 0.9416, 0.6541], ["O", "4c", 0.1849, 0.148, 0.1585]], "relaxed_in": "r²SCAN", "starting_structure": "a calculated one from the Alexandria database"}, "ground_state": {"method": "r²SCAN", "program": "our DFT code", "energy_above_hull_meV_per_atom": 0, "magnetic_order": "none"}, "notes_on_the_results": {"notes": ["Charges from +3 to −1 were calculated, in a supercell of 72 atoms whose images lie 10.3 Å apart. There, at one mean-value k-point, away from Γ, VASP relaxed 20 defect structures with PBEsol, and then, with r²SCAN, the best at each charge that the defect held. A relaxation stops, often at its first step in the second functional, once it is predicted to gain under 4 meV more in the first or 8 meV in the second, and that gain is counted. One that runs out of steps may have up to 50 meV left. The size correction (after Kumagai and Oba) uses a static permittivity of 24 to 67 by axis. Of three sites it is on the one that is lowest at a charge of +1, by 0.42 and 0.60 eV in PBEsol. Its other charges were started only there, and on another site its levels may differ.", "Aligned by the mean electrostatic potential, HSE06's valence-band top lies 0.51 eV below r²SCAN's, and its conduction-band bottom 0.27 eV above r²SCAN's, whose gap is 2.96 eV with the supercell's settings. These values leave out spin–orbit coupling, which narrows the ground state's gap by 0.18 eV. Unless it is said below, a deep level stays put while those edges move, so its depth changes by that edge's shift.", "At a charge of +1, one O atom nearby moves 1.7 Å, and then has 2 O at 1.45 Å, and 6 atoms have between them formed 2 O–O bonds of 1.45 Å, 1 O–Te bond of 2.19 Å and 1 Te–Te bond of 3.24 Å. At a charge of 0, with one unpaired electron and 71% of the atoms' spin on one O, one O atom nearby moves 1.4 Å towards the site, and then has 1 O at 1.38 Å, and 5 atoms have between them formed 1 O–O bond of 1.38 Å, 1 O–Te bond of 2.21 Å and 1 Te–Te bond of 3.25 Å. At a charge of −1, its 5 nearest O (at first 2.18 to 2.42 Å away) move by up to 0.3 Å outwards and 0.3 Å inwards, and two O have formed a bond of 1.55 Å.", "At a charge of 0 the defect can capture an electron from the conduction-band bottom, which frees 2.19 eV. The atoms then move, by 7.0 amu^½ Å in mass-weighted distance, and give 2.04 eV to phonons, so the emission peaks at 0.15 eV. Of that relaxation, 0.30 eV is the correction for the cell's size, mostly for the ions' polarisation beyond it. The motion and its forces are only those within the cell. By the forces that set off that motion, the phonons' mean energy is 27 meV, and so the Huang–Rhys factor is 75. That makes the band 0.55 eV wide at half its height in the cold, and 0.80 eV at 300 K. The two states' parabolas cross 0.00 eV up, which is the classical barrier to capture without light. Any error in HSE06's gap passes into these energies. Stiff modes rule the phonons' mean energy, so the Huang–Rhys factor is a lower bound. By these energies so much of what the capture frees goes to phonons that it would hardly give light, so its peak and width are only for information. The electron is taken from its band's edge, though by this method it first traps itself in this crystal, by 0.64 eV, which would lower the zero-phonon line by as much. In our tests in GaN, this method's emission peaks were 0.15 to 0.9 eV too low.", "These further numbers aren't settled. A state at a charge of +2 isn't counted, since a carrier is too loosely held for this method to be trusted on its energy. If it is counted, then by r²SCAN's own states, at +3, +2, +1, 0 and −1, (+2/+1) lies 0.00 eV above the valence-band top. A carrier in a wide orbital is counted from its band edge there, and moves with it from r²SCAN to HSE06. The energy of so spread a hole depends on the cell. At its one k-point, the perfect crystal's highest filled level lies 0.12 eV below the valence-band top.", "A separate search, for the crystal's doping limits or its neutral vacancies, which our DFT code relaxed from a learned potential's guesses, found this defect lower, with a formation energy at the valence-band top of 4.44 eV at a charge of 0, 7.31 eV at −2, 7.51 eV at −3 and 13.04 eV at −5, though perhaps on another site. So a stable charge or a level may be missing or wrong here.", "At a charge of +3, where it isn't stable, the last carriers may be the band's own, which only so small a cell holds near the defect. The charge 0 is stable by only 0.01 eV, which is within this method's error, so it may not be stable at all. Only the nearest neighbours are listed, so longer bonds may be left out. In such a compound of Bi, HSE06's gap may be too wide as well as too narrow, and the levels' depths err with it. The edges' error also passes into the formation energies of charged states, and of those with a shallow or localised carrier.", "Another form of this crystal is 4 meV per atom lower, so this one may be unstable to a distortion that this supercell can't hold.", "The remaining notes are on the crystal's structure and ground state.", "Without spin–orbit coupling, a wide gap in r²SCAN of an oxide of Bi is typically within about 10% of the measured edge of absorption."]}, "run_times": {"this_property": ["Our DFT code, r²SCAN single point (24 atoms, 30 k-points): 22 s on 4 vCPUs (AMD EPYC).", "Our DFT code, HSE06 single point with band energies (24 atoms, 30 k-points, bands at 4 k-points): 3.7 min on 16 vCPUs (AMD EPYC).", "Our DFT code, r²SCAN single point with band energies (24 atoms, 60 k-points, bands at 4 k-points): 12 s on 16 vCPUs (AMD EPYC).", "Our DFT code, r²SCAN DFPT Γ-point phonons, permittivity and Born charges with their ground state (24 atoms, 30 k-points, further k-points of its own for the field's response): 97 s on 16 vCPUs (AMD EPYC).", "pydefect, finite-size charge corrections, 23 runs: 2 to 3 s each on 4 vCPUs, summing to 54 s.", "Its runs, timed or not, include those on the perfect crystal, and any on an element, but not those behind its hull of competing phases."]}}